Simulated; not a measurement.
{"formula": "CaMg14FeO16", "space_group": "P4/mmm", "property": "relaxed structure and formation energy", "method": {"name": "r²SCAN+U (U = 2.5 eV on Fe)", "program": "dft", "known_error": "On oxides and halides with a U in our tests, it missed measured formation enthalpies by 0.03 eV per atom and volumes by 1% on average. Its competing phases and elements may have used any of our builds. Put on one zero, their energies agreed within 0.13 meV per atom in nine of ten, but about one magnetic run in fifty ended in another state."}, "notes": ["A learned potential took the relaxation's first steps, and DFT finished it. No distortion of lower symmetry was looked for, except any that an order of spins or orbitals brings, so the crystal may be unstable against one.", "The hull is built from a list of measured and predicted phases of these elements, in the same method. Most of those were relaxed by a learned potential and then loosely by DFT, which in a few left the potential's cell as it was.", "The energies of the metals with a U, and of O₂, F₂ and Cl₂, each have a shift that is fitted to measured formation enthalpies.", "A label such as Mg1 counts that element's sites, in the structure's order.", "The formation energy is relative to fcc Ca, hcp Mg, Fe's fitted energy and O₂'s fitted energy.", "Our list of phases has no other structure of this formula, so none was compared.", "The relaxed crystal is itself among the listed phases, one from the Materials Project.", "In our tests on oxides, the gap in r²SCAN with a U missed measured ones by 0.5 eV on average, and was about as often too wide as too narrow.", "r²SCAN+U can choose the wrong magnetic order, or give one to a crystal that really has none."], "caution": "Some of these results are doubtful; see the notes after them.", "structure": {"cell": {"a": 8.524, "c": 4.263}, "sites": [["Ca", "1a", 0, 0, 0], ["Mg", "2f", 0, 0.5, 0], ["Mg", "4j", 0.2535, 0.2535, 0], ["Mg", "4m", 0.2556, 0, 0.5], ["Mg", "4o", 0.248, 0.5, 0.5], ["Fe", "1c", 0.5, 0.5, 0], ["O", "1b", 0, 0, 0.5], ["O", "1d", 0.5, 0.5, 0.5], ["O", "2e", 0, 0.5, 0.5], ["O", "4k", 0.2507, 0.2507, 0.5], ["O", "4l", 0.2632, 0, 0], ["O", "4n", 0.2464, 0.5, 0]], "relaxed_in": "r²SCAN+U (U = 2.5 eV on Fe)", "before_relaxation": {"source": "a calculated one from the Materials Project", "space_group": "P4/mmm", "cell": {"a": 8.606, "c": 4.321}, "sites": [["Ca", "1a", 0, 0, 0], ["Mg", "2f", 0, 0.5, 0], ["Mg", "4j", 0.2523, 0.2523, 0], ["Mg", "4m", 0.2557, 0, 0.5], ["Mg", "4o", 0.2501, 0.5, 0.5], ["Fe", "1c", 0.5, 0.5, 0], ["O", "1b", 0, 0, 0.5], ["O", "1d", 0.5, 0.5, 0.5], ["O", "2e", 0, 0.5, 0.5], ["O", "4k", 0.2499, 0.2499, 0.5], ["O", "4l", 0.2628, 0, 0], ["O", "4n", 0.248, 0.5, 0]]}}, "values": {"formation_energy_eV_per_atom": -2.922, "energy_above_hull_meV_per_atom": 43, "band_gap_eV": 3.35, "density_g_per_cm3": 3.71, "volume_Å3_per_atom": 9.68, "magnetic_order": "antiferromagnetic", "kind_of_order_is_decided_in_this_method": true, "net_moment_μB_per_formula_unit": 0.0, "dimensions_of_bonding": 3, "is_polar": false, "nearest_neighbours_Å": {"Mg–O": 2.02, "Ca–O": 2.13, "Fe–O": 2.13}, "neighbours": {"Ca": "6 O (2 at 2.13 and 4 at 2.24 Å) [CaO₆ octahedron]", "Mg1": "6 O (2 at 2.02, 2 at 2.10 and 2 at 2.13 Å) [MgO₆ octahedron]", "Mg2, Mg3 and Mg4": "6 O at 2.08 to 2.18 Å [MgO₆ octahedron, angles 86 to 94°]", "Fe": "6 O (2 at 2.13 and 4 at 2.16 Å) [FeO₆ octahedron]", "O1": "2 Ca at 2.13 Å and 4 Mg at 2.18 Å", "O2": "2 Fe at 2.13 Å and 4 Mg at 2.15 Å", "O3 and O4": "6 Mg at 2.08 to 2.14 Å", "O5": "5 Mg (1 at 2.02, 2 at 2.13 and 2 at 2.16 Å) and 1 Ca at 2.24 Å", "O6": "5 Mg (3 at 2.10 and 2 at 2.13 Å) and 1 Fe at 2.16 Å"}, "shortest_distances_of_other_pairs_Å": {"Mg–Mg": 2.97, "Mg–Fe": 2.97, "Ca–Mg": 3.05}, "lowest_mixture_of_other_formulas": [{"formula": "MgO", "space_group": "Fm-3m", "share_of_atoms": 0.875, "formation_energy_eV_per_atom": -3.047, "structure_is_from": "the Materials Project"}, {"formula": "Ca2Fe2O5", "space_group": "Pnma", "share_of_atoms": 0.094, "formation_energy_eV_per_atom": -2.452, "structure_is_from": "the Materials Project"}, {"formula": "CaO", "space_group": "Fm-3m", "share_of_atoms": 0.021, "formation_energy_eV_per_atom": -3.293, "structure_is_from": "the Materials Project"}, {"formula": "Fe", "share_of_atoms": 0.01}], "energy_above_that_mixture_meV_per_atom": 43}, "notes_on_the_results": {"notes": ["Through its 6 O, Ca shares edges with 12 Mg, and corners with 2 Ca (Ca–O–Ca 180°) and 4 Mg. Through its 6 O, each Mg shares edges with 0 to 2 Ca, 10 to 12 Mg and 0 to 2 Fe, and corners with 0 to 2 Ca, 2 to 6 Mg (Mg–O–Mg 176 to 180°) and 0 to 2 Fe. Through its 6 O, Fe shares edges with 12 Mg, and corners with 4 Mg and 2 Fe (Fe–O–Fe 180°).", "The lowest calculated mixture of competing phases rests on the fitted energy of Fe, with which that metal's compounds are usually off by 0.1 eV for each of its atoms, and seldom by over 0.3. Alloys and other metal-rich compounds of Fe are left out in r²SCAN+U, and one of them might lower the mixture.", "Occupations of the d shells' natural orbitals, out of 1 for each spin, with U = 2.5 eV on Fe: Fe, majority 1.00 × 4, 0.99 and minority 0.99, 0.14, 0.10, 0.04 × 2.", "The electrons with a U may settle in several states, and this is the lowest that a search found in this cell.", "Whether the band gap is direct is left open, since the calculated cell, of 64 atoms, is nearly 32 copies of a smaller one, whose bands it folds together."]}, "run_times": {"relaxation_and_ground_state": ["The learned potential PET-OMat, first guess at the structure, which DFT may not use (32 atoms): 6 s on 4 vCPUs (AMD EPYC).", "r²SCAN+U single point (32 atoms, 32 k-points, spin-polarised): 84 s on 4 vCPUs (Intel Xeon).", "r²SCAN+U search for the lowest filling of the orbitals, 2 runs (32 atoms, 8 k-points, spin-polarised, light settings): 4.2 to 7.7 min each on 4 vCPUs.", "r²SCAN+U search for the lowest filling of the orbitals (64 atoms, 6 k-points, spin-polarised, light settings): 81 s on 16 vCPUs (AMD EPYC).", "r²SCAN+U single point, 6 runs (32 atoms): from 7 s (45 k-points, light settings) to 2.0 min (32 k-points, spin-polarised) on 4 vCPUs, summing to 5.0 min.", "r²SCAN+U single point, 15 runs (spin-polarised): from 11 s (32 atoms, 45 k-points) to 42 s (32 atoms, 40 k-points, light settings) on 16 vCPUs, summing to 6.0 min.", "r²SCAN+U relaxation, 5 runs (spin-polarised): from 15 s (32 atoms, 45 k-points, 5 steps) to 5.5 min (64 atoms, 72 k-points, 13 steps) on 16 vCPUs, summing to 9.2 min.", "r²SCAN+U single point with band energies, 2 runs (64 atoms, 72 k-points, spin-polarised): 44 s (bands at 6 k-points) and 1.7 min (bands at 64 k-points) on 16 vCPUs (AMD EPYC).", "Together these used 6.3 vCPU-hours."]}}